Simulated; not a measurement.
{"formula": "Rb2AgNbO4", "space_group": "I-4", "property": "relaxed structure and formation energy", "method": {"name": "r²SCAN", "program": "dft", "known_error": "On oxides and halides in our tests, it missed measured formation enthalpies by 0.07 eV per atom and volumes by 1% on average. Its competing phases and elements may have used any of our builds. Put on one zero, their energies agreed within 0.13 meV per atom in nine of ten, but about one magnetic run in fifty ended in another state."}, "notes": ["A learned potential took the relaxation's first steps, and DFT finished it. No distortion of lower symmetry was looked for, except any that an order of spins or orbitals brings, so the crystal may be unstable against one.", "The hull is built from a list of measured and predicted phases of these elements, in the same method. Most of those were relaxed by a learned potential and then loosely by DFT, which in a few left the potential's cell as it was.", "In our tests the cohesive energies of 22 transition metals missed by 0.4 eV per atom on average, and a compound carries its elements' errors in proportion.", "A label such as Rb1 counts that element's sites, in the structure's order.", "The formation energy is relative to bcc Rb, fcc Ag, bcc Nb and O₂ molecules.", "Our list of phases has no other structure of this formula, so none was compared.", "r²SCAN puts Cu's and Ag's filled d levels too high, so such a compound's gap is typically 0.8 to 1.5 eV too narrow, and can close."], "values": {"formation_energy_eV_per_atom": -2.003, "energy_above_hull_meV_per_atom": 56, "cohesive_energy_eV_per_atom": 4.77, "band_gap_eV": 2.57, "gap_is_direct": false, "least_direct_gap_eV": 3.39, "density_g_per_cm3": 4.65, "volume_Å3_per_atom": 19.46, "magnetic_order": "none", "dimensions_of_bonding": 3, "is_polar": false, "nearest_neighbours_Å": {"Nb–O": 1.86, "Ag–O": 2.32, "Rb–O": 2.75}, "neighbours": {"Rb1": "4 O at 2.75 Å [RbO₄, with angles of 95 and 145°; 4 more O at 3.66 Å]", "Rb2": "8 O (4 at 3.12 and 4 at 3.22 Å) [distorted RbO₈ triangular dodecahedron]", "Ag": "4 O at 2.32 Å [AgO₄, with angles of 97 and 138°]", "Nb": "4 O at 1.86 Å [NbO₄ tetrahedron]", "O": "1 Nb at 1.86 Å, 1 Ag at 2.32 Å (Nb–O–Ag 126°) and 3 Rb (1 at 2.75, 1 at 3.12 and 1 at 3.22 Å)"}, "shortest_distances_of_other_pairs_Å": {"Rb–Rb": 3.72, "Rb–Ag": 3.72, "Rb–Nb": 3.72, "Ag–Nb": 3.72}, "lowest_mixture_of_other_formulas": [{"formula": "Rb3NbO4", "space_group": "Pnma", "share_of_atoms": 0.5, "formation_energy_eV_per_atom": -2.359, "structure_is_from": "Alexandria"}, {"formula": "RbNbO3", "space_group": "P-1", "share_of_atoms": 0.312, "formation_energy_eV_per_atom": -2.728, "structure_is_from": "the Materials Project"}, {"formula": "Ag2O", "space_group": "Pn-3m", "share_of_atoms": 0.188, "formation_energy_eV_per_atom": -0.148, "structure_is_from": "the Materials Project"}], "energy_above_that_mixture_meV_per_atom": 56}, "structure": {"cell": {"a": 6.417, "c": 7.562}, "sites": [["Rb", "2a", 0, 0, 0], ["Rb", "2c", 0, 0.5, 0.25], ["Ag", "2b", 0, 0, 0.5], ["Nb", "2d", 0, 0.5, 0.75], ["O", "8g", 0.1402, 0.3075, 0.6104]], "relaxed_in": "r²SCAN", "before_relaxation": {"source": "a calculated one from the Alexandria database", "space_group": "I-4", "cell": {"a": 6.484, "c": 7.827}, "sites": [["Rb", "2a", 0, 0, 0], ["Rb", "2c", 0, 0.5, 0.25], ["Ag", "2b", 0, 0, 0.5], ["Nb", "2d", 0, 0.5, 0.75], ["O", "8g", 0.1413, 0.3068, 0.6129]]}}, "notes_on_the_results": {"notes": ["Through its 4 O, Ag shares corners with 4 Nb. Through its 4 O, Nb shares corners with 4 Ag. That count leaves out Rb.", "No moments survive from a start with parallel spins.", "The band gap is indirect, from the zone-boundary point k = (0, 0, 1) to Γ. The least direct gap lies at Γ. Here k is in the reciprocal axes of the conventional cell."]}, "run_times": {"relaxation_and_ground_state": ["The learned potential PET-MAD, first guess at the structure, which DFT may not use (8 atoms): 17 s on 4 vCPUs (Intel Xeon).", "r²SCAN single point, 2 runs (8 atoms): 15 s (4×4×4 k-mesh, spin-polarised) and 22 s (256 k-points) on 4 vCPUs (Intel Xeon).", "r²SCAN relaxation (8 atoms, 4×4×4 k-mesh, 5 steps): 14 s on 4 vCPUs (Intel Xeon).", "r²SCAN single point with band energies, 2 runs (8 atoms, 4×4×4 k-mesh): 20 s (bands at 75 k-points) and 20 s (bands at 31 k-points) on 4 vCPUs (Intel Xeon).", "Together these used 7.2 vCPU-minutes."]}}